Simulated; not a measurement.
{"formula": "Rb2LaNb2O7Cl", "space_group": "P4/mmm", "property": "orbital make-up of the electronic states", "method": {"name": "r²SCAN, with Löwdin's projections of the states", "program": "our DFT code", "known_error": "In our tests on 61 crystals, our DFT code and VASP agreed within 0.05 eV on a centre and 1 point on a share nine times in ten, but another choice of orbitals often changes a share by 10 to 60% of itself, and typically moves a centre by 0.1 eV, or by 0.3 for an early metal's d and 0.7 for a metal's p."}, "notes": ["Our DFT code projects the states on free atoms' orbitals, made orthogonal by Löwdin's method, and our own script averages over energy, so counts and shares are approximate.", "A shell's centre is the mean energy of the middle 80% of its filled states, over all its element's atoms, and its marks are the means around their 10% and 90% points. Its count includes its share of the bonds, so a formally empty shell has one too.", "What a shell has below the lowest energy that is counted, as in the 2s bands of N, O and F, is left out, so its count can be short.", "Energies are from the valence-band top, and states are counted down to −12 eV, or −17 for Rb 4p. A shell may have gaps between its marks, so its centre is a mean and needn't be a level. Weight in a distant band can pull a mark far out, and the centre too.", "The shares of the highest filled and the lowest empty state are means over any states that are degenerate with them. Those within 0.3 eV can differ, since a flatter band nearby can outweigh that state.", "The rest of the states lies in shells that aren't named, such as most elements' outer s, or in no orbital, as between the atoms. Most metals' empty p shells aren't projected on, so their neighbours' counts and shares take in part of that weight.", "The d shell of La is wide enough to take in part of the neighbours' states, so its weight in the filled states can be too high.", "The f shell of La is empty in the free atom, so its count is mixed in from other states, and its weight in the filled states depends much on the projection.", "These states are calculated without spin–orbit coupling, which would split Rb 4p.", "The remaining notes are on the crystal's structure and ground state.", "The gap in r²SCAN is typically 20 to 30% too narrow, by our tests."], "values": {"filled_shells": {"Rb 4p": {"electrons_per_atom": 6.0, "centre_eV": -8.98, "lower_mark_eV": -9.2, "upper_mark_eV": -8.8}, "La 5d": {"electrons_per_atom": 1.1, "centre_eV": -2.75, "lower_mark_eV": -4.7, "upper_mark_eV": -0.7}, "La 4f": {"electrons_per_atom": 0.2, "centre_eV": -1.66, "lower_mark_eV": -4.0, "upper_mark_eV": -0.3}, "Nb 4d": {"electrons_per_atom": 2.5, "centre_eV": -3.84, "lower_mark_eV": -5.2, "upper_mark_eV": -2.0}, "O 2p": {"electrons_per_atom": 4.9, "centre_eV": -2.37, "lower_mark_eV": -4.7, "upper_mark_eV": -0.5}, "Cl 3p": {"electrons_per_atom": 5.8, "centre_eV": -0.56, "lower_mark_eV": -1.1, "upper_mark_eV": -0.1}}, "shares_within_0.3_eV_of_the_valence_band_top_percent": {"O 2p": 52, "Cl 3p": 44, "La 5d": 1, "La 4f": 1, "the rest": 2}, "shares_within_0.3_eV_of_the_conduction_band_bottom_percent": {"Nb 4d": 93, "O 2p": 3, "La 5d": 2, "La 4f": 1, "the rest": 1}, "shares_of_the_highest_filled_state_percent": {"Cl 3p": 99, "the rest": 1}, "shares_of_the_lowest_empty_state_percent": {"Nb 4d": 96, "La 5d": 3}}, "structure": {"cell": {"a": 3.886, "c": 15.077}, "sites": [["Rb", "2g", 0, 0, 0.3669], ["La", "1a", 0, 0, 0], ["Nb", "2h", 0.5, 0.5, 0.1518], ["O", "1c", 0.5, 0.5, 0], ["O", "2h", 0.5, 0.5, 0.2694], ["O", "4i", 0, 0.5, 0.1233], ["Cl", "1d", 0.5, 0.5, 0.5]], "relaxed_in": "r²SCAN", "starting_structure": "a measured one from the Crystallography Open Database"}, "ground_state": {"method": "r²SCAN", "program": "our DFT code", "energy_above_hull_meV_per_atom": 19, "magnetic_order": "none"}, "notes_on_the_results": {"notes": ["The highest energy at which Rb 4p holds most of the states is −8.69 eV, and the next band begins 3.20 eV above that."]}, "run_times": {"this_property": ["Our DFT code, r²SCAN single point with density of states (13 atoms, 147 k-points, 784-point k-mesh for the density of states): 17 s on 16 vCPUs (AMD EPYC)."]}}